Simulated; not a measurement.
{"formula": "Ag2InGaO4", "space_group": "P-3m1", "property": "point defect", "of": {"defect": "Mg on Ga's site"}, "method": {"name": "r²SCAN supercell at one k-point, searched from several starting structures in PBEsol, relaxed in VASP, given its energies by single points in our DFT code, corrected for its size, and set against HSE06's band edges", "program": "VASP 6.6.1 for the supercells' structures, with our DFT code for their energies, our DFT code for the band edges and the permittivity, and pydefect 0.10.1 for the correction", "known_error": "Twenty-four acceptors' levels were 0.26 eV from measured ones on average, and mostly too deep; formation energies were 0.5 eV off for Schottky and Frenkel pairs, nearly all in halides, and a like calculation of neutral oxygen vacancies was 0.8 eV off. All those tests but the oxygen vacancies' had VASP's energies for the supercells, and not our DFT code's. The cells weren't relaxed again in our DFT code, which would usually change the energies only slightly."}, "notes": ["Charges from +1 to −1 were calculated, in a supercell of 96 atoms whose images lie 10.8 Å apart. There, at one mean-value k-point, away from Γ, VASP relaxed eight defect structures with PBEsol, and then, with r²SCAN, the best at each charge that the defect held. A relaxation stops, often at its first step in the second functional, once it is predicted to gain under 4 meV more in the first or 8 meV in the second, and that gain is counted. One that runs out of steps may have up to 50 meV left. The size correction (after Kumagai and Oba) uses a static permittivity of 7.8 to 11.2 by axis.", "Only the nearest neighbours are listed, so longer bonds may be left out.", "The remaining notes are on the crystal's structure and ground state.", "r²SCAN puts Cu's and Ag's filled d levels too high, so such a compound's gap is typically 0.8 to 1.5 eV too narrow, and can close."], "caution": "Some of these results are doubtful; see the notes after them.", "values": {"host_band_gap_eV": 1.75, "stable_charges": [0, -1], "transition_levels": [{"charges": "0/-1", "above_valence_band_eV": 0.17, "below_conduction_band_eV": 1.58, "kind": "shallow acceptor"}], "formation_energy_with_fermi_level_at_valence_band_top_eV": {"0": 1.0, "-1": 1.17}, "formation_energy_with_fermi_level_in_mid_gap_eV": 0.3, "growth_for_these_energies": {"chemical_potentials_from_elements_at_0_K_eV": {"Mg": -5.37, "Ga": -4.31}, "in_equilibrium_with": ["the phases into which the crystal would decompose, in its place", "elemental Ag", "solid AgGaO₂ from the Materials Project", "solid AgInO₂ from the Materials Project", "solid In₂O₃ from the Materials Project", "solid MgGa₂O₄ from OQMD"]}}, "structure": {"cell": {"a": 3.129, "c": 12.581}, "sites": [["Ag", "2d", "1/3", "2/3", 0.2575], ["In", "1a", 0, 0, 0], ["Ga", "1b", 0, 0, 0.5], ["O", "2d", "1/3", "2/3", 0.0915], ["O", "2d", "1/3", "2/3", 0.4242]], "relaxed_in": "r²SCAN", "starting_structure": "a calculated one from the Open Quantum Materials Database"}, "ground_state": {"method": "r²SCAN", "program": "our DFT code", "energy_above_hull_meV_per_atom": 49, "magnetic_order": "none"}, "notes_on_the_results": {"notes": ["Aligned by the mean electrostatic potential, HSE06's valence-band top lies 0.67 eV below r²SCAN's, and its conduction-band bottom 0.24 eV above r²SCAN's, whose gap is 0.84 eV with the supercell's settings. Unless it is said below, a deep level stays put while those edges move, so its depth changes by that edge's shift.", "The formation energies and levels are from single points in our DFT code with r²SCAN, at the same k-point, on the structures that VASP relaxed: the perfect cell's and the defect's at a charge of −1. The elements' energies are our DFT code's too, as the chemical potentials are. The structures, the spins, the orbitals that decide which states count and the band masses are VASP's. So are r²SCAN's own gap and band edges above.", "The level (0/−1) is shallow: no deeper state of its hole was found by a search that began in PBEsol, and a hydrogen-like model with a calculated band mass of 1.2 free-electron masses binds it by roughly 0.17 eV.", "At a charge of −1, it has 6 O at 2.13 Å, where Ga had 6 O at 2.04 Å.", "By these energies the crystal can't form from O₂ at 1000 K and 1 bar (−1.10 eV for O), so, of the growths that its competing phases allow, the one that needs the least of that gas is taken, whether or not it is the best. These energies put the crystal 49 meV per atom above its competing phases of other formulas, so it is taken as level with them, which narrows the chemical potentials' range or fixes them.", "With the Fermi level less than 0.58 eV below the conduction-band bottom its energy is below zero, so it would form until it had pushed the Fermi level back."]}, "run_times": {"this_property": ["Our DFT code, r²SCAN single point, 3 runs: from 5 s (8 atoms, 144 k-points) to 56 s (96 atoms, 1 k-point, charged cell) on 4 vCPUs (Intel Xeon), summing to 1.7 min.", "Our DFT code, HSE06 single point with band energies (8 atoms, 225 k-points, bands at 2 k-points): 49 s on 16 vCPUs (AMD EPYC).", "Our DFT code, r²SCAN single point with band energies (8 atoms, 225 k-points, bands at 4 k-points): 5 s on 4 vCPUs (Intel Xeon).", "Our DFT code, r²SCAN DFPT Γ-point phonons, permittivity and Born charges with their ground state (8 atoms, 225 k-points, further k-points of its own for the field's response): 2.6 min on 4 vCPUs (Intel Xeon Platinum 8488C).", "pydefect, finite-size charge corrections, 7 runs: 2 to 3 s each on 4 vCPUs, summing to 15 s.", "Its runs, timed or not, include those on the perfect crystal, and any on an element, but not those behind its hull of competing phases."]}}